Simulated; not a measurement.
{"formula": "Na4LiPu3O12", "space_group": "Im-3m", "property": "refractive index and optical absorption", "method": {"name": "r²SCAN by independent particles, moved to HSE06's gap, without excitons, local fields, phonons or spin–orbit coupling", "program": "dft", "known_error": "In our test on PbTe, whose gap spin–orbit coupling nearly closes, this method falsely made it a solar cell of 28% efficiency."}, "notes": ["Spin–orbit coupling, which is left out, splits a partly filled f shell, and may change the gap and this spectrum markedly.", "The onsets share the error of HSE06's gap. We have no test on such magnets, and in our tests on four magnetic dioxides of actinides HSE06 missed the measured gap by 0.3 eV on average.", "Coordinates of k are in the reciprocal axes of the conventional cell.", "The remaining notes are on the crystal's structure and ground state.", "A partly filled 5f shell has several states in r²SCAN, and a calculation can end in one that is up to 0.1 eV per atom above the lowest, with another gap and another ranking of the magnetic orders.", "r²SCAN puts the filled 5f levels of plutonium too high and the empty ones too low, so the real gap may be much wider than r²SCAN's, as it was by 1.5 to 2 eV in our tests of three dioxides.", "The ground state's two gaps alone don't show whether spin–orbit coupling has inverted the bands.", "With spin–orbit coupling a gap in r²SCAN is usually too narrow, unless the bands are inverted, so it needn't be nearer the real one than the gap without.", "r²SCAN can choose the wrong magnetic order, or give one to a crystal that really has none."], "caution": "Some of these results are doubtful; see the notes after them.", "structure": {"cell": {"a": 8.325}, "sites": [["Na", "8c", 0.25, 0.25, 0.25], ["Li", "2a", 0, 0, 0], ["Pu", "6b", 0, 0.5, 0.5], ["O", "12d", 0.25, 0, 0.5], ["O", "12e", 0.2747, 0, 0]], "relaxed_in": "r²SCAN", "starting_structure": "a calculated one from the Alexandria database"}, "values": {"refractive_index_at_long_wavelengths": 2.12, "electronic_permittivity": 4.51, "refractive_index_at_589_nm": 2.29, "abbe_number": null, "onset_of_direct_absorption_at_1_per_μm_eV": 2.63, "onset_above_band_gap_eV": 0.36, "onset_of_direct_absorption_at_10_per_μm_eV": 2.95, "direct_absorption_at_589_nm_per_μm": 0, "efficiency_of_an_ideal_solar_cell_0.5_μm_thick_by_direct_absorption_percent": 8.4}, "ground_state": {"method": "r²SCAN", "program": "dft", "energy_above_hull_meV_per_atom": 106, "magnetic_order": "ferrimagnetic"}, "notes_on_the_results": {"notes": ["Spin–orbit coupling takes much of r²SCAN's gap, so this spectrum, which lacks it, may be far from the real one.", "Every transition is moved up by 2.07 eV, which makes the least direct gap 2.63 eV, as in HSE06. The band gap in HSE06 is 2.27 eV, and without phonons nothing is absorbed between the two. The calculated cell is nearly 4 copies of a smaller one, whose bands it folds together, so the least direct gap here may be an indirect gap of that smaller cell.", "The transition across r²SCAN's least direct gap, at a point near k = (0.33, 0, 0) in this cell's folded zone, is weak: its Kane energy 2|p|²/m is 0.03 eV, as a mean over polarisations. That is summed over the 2 transitions within about 0.03 eV of the lowest. No transition at that point up to 3.0 eV higher has a mean Kane energy of 1 eV.", "The polarisations' onsets lie close together: their spread, from where one reaches 1 per μm to where all do, is 0.01 eV.", "Up to 10 eV, the mean ε₂, smoothed by 0.1 eV, has 5 peaks, of which the lowest in energy and the most prominent are 4.5 at 3.1 eV, 3.5 at 4.9 eV, 4.3 at 6.8 eV and 4.7 at 9.0 eV.", "The mean index rises by 0.2619 from 656 to 486 nm, for an Abbe number of 4.9, which doesn't count, since the crystal absorbs at or near those wavelengths.", "Sunlight (AM1.5G) offers 9.5 mA/cm² above the band gap of 2.27 eV, of which a film 500 nm thick on a mirror, with no reflection at its front, absorbs 4.7 by direct transitions. With only the radiative loss of a perfect absorber with that gap, a film's efficiency would be 8.4%. That is as uncertain as the absorption near the edge.", "The shift exceeds the gap that it corrects, so the strength of the absorption near the edge is uncertain. Where that absorption is strong, the index is uncertain too, even at long wavelengths. In a magnet one shift for all transitions is crude, and those within an ion's own shell, which colour many such crystals, are missing. Its magnetic order, with its orbitals, has less symmetry than the given structure, and so adds to any difference between polarisations. Domains, or warmth, would average that part out. With Pu, spin–orbit coupling could lower the edge by anything from almost nothing to about 1.2 eV, and no value from this spectrum is corrected for that. If p, d or f levels of Pu form a band edge, spin–orbit coupling mixes them, which can brighten a weak or forbidden transition, though not one that parity forbids. r²SCAN misplaces the f levels of Pu, so the transitions from or to them are unreliable.", "The order of its spins splits polarisations that the given structure makes alike, so the spread of the onsets is unsure, and the birefringence may owe something to that order.", "The remaining notes are on the crystal's structure and ground state.", "The ground state's moments on plutonium are the spins alone, without the orbital moments that spin–orbit coupling brings. The real moments on plutonium, and their order, may be quite different, or they may vanish.", "In its magnetic order, a distortion shifts atoms by up to 0.06 Å, which is averaged out in the structure that is given."]}, "run_times": {"this_property": ["HSE06 single point with band energies, 2 runs (20 atoms, 3×3×3 k-mesh, bands at 5 k-points, spin-polarised): 2.9 to 4.4 min each on 16 vCPUs (Intel Xeon).", "PBEsol+U single point, 2 runs (20 atoms, 2×2×2 k-mesh, spin-polarised): 11 to 14 s each on 4 vCPUs (Intel Xeon).", "PBEsol+U search for the lowest filling of the orbitals (20 atoms, 2×2×2 k-mesh, spin-polarised, light settings): 56 s on 4 vCPUs (Intel Xeon).", "r²SCAN single point with independent-particle optics, 2 runs (20 atoms, 8×8×8 k-mesh, spin-polarised): 71 s (1 k-point for the optics, 63 empty bands) and 13 min (98 empty bands, k·p interpolation between the k-points) on 16 vCPUs (Intel Xeon).", "Together these used 5.8 vCPU-hours."]}}